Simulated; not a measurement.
{"formula": "TaV5S2", "space_group": "Immm", "property": "magnetic ground state among collinear orders", "method": {"name": "r²SCAN", "program": "dft", "known_error": "On metals of V to Ni other than oxides and halides in our tests, it told rightly whether a magnet has a net moment or is an antiferromagnet in 82 of 96, made strong magnets' net moments 14% too large on average, and gave moments to 13 of 22 that have no magnetic order. Its competing phases and elements may have used any of our builds. Put on one zero, their energies agreed within 0.13 meV per atom in nine of ten, but about one magnetic run in fifty ended in another state."}, "notes": ["The moments are spins alone, and a site's is that within a sphere whose radius is about 0.4 of its atom's shortest bond.", "A label such as V2 counts that element's sites, in the structure's order.", "The values with spin–orbit coupling rest on a further run, with no atom moved and the spins started along c. All the others leave it out.", "Plain r²SCAN's moments in the antiferromagnetic metals that we tested were about right where the measured ones are large, but 1 to 2 μB too high where those are about 2 μB or less. Plain r²SCAN also gives moments, small or large, to many metals that have no magnetic order."], "caution": "Some of these results are doubtful; see the notes after them.", "values": {"magnetic_order": "antiferromagnetic", "kind_of_order_is_decided_in_this_method": false, "net_moment_μB_per_formula_unit": 0.0, "site_moments_μB": {"V2": [0.35, -0.35]}, "with_spin_orbit": {"sizes_of_spin_moments_μB": {"V": {"from": 0.0, "to": 0.39}}}, "without_it_on_the_same_k_points": {"sizes_of_spin_moments_μB": {"V": {"from": 0.0, "to": 0.39}}}, "list_of_orders": [{"order": "the ground state's order (spins opposed in none of the V2–V2 pairs at 3.04 Å, all at 3.07 Å, none at 3.10 Å and all at 4.34 Å)", "energy_meV_per_magnetic_atom": -1.8}, {"order": "parallel spins on V1 with V2 opposed (0.2 μB on only 1/5 of the V)", "energy_meV_per_magnetic_atom": -0.6}, {"order": "no moments", "energy_meV_per_magnetic_atom": 0}]}, "structure": {"cell": {"a": 3.119, "b": 6.133, "c": 11.557}, "sites": [["Ta", "2a", 0, 0, 0], ["V", "2d", 0.5, 0, 0.5], ["V", "8l", 0, 0.2478, 0.3648], ["S", "4j", 0.5, 0, 0.2873]], "relaxed_in": "r²SCAN", "starting_structure": "a calculated one from the Alexandria database"}, "ground_state": {"method": "r²SCAN", "program": "dft", "energy_above_hull_meV_per_atom": 146}, "notes_on_the_results": {"notes": ["By their coarse meshes of k-points, the list's energies can be several meV off.", "The magnetic order is undecided, since the lowest states are too close to rank with confidence. One of them has a net moment of 0.4 μB per formula unit, and the values are for another. Spins are parallel out to 3.04 Å, and opposed in all of the V2–V2 pairs at 3.08 Å and in none at 3.09 Å. The spins form alternating (001) layers, 2.6 to 3.1 Å apart. DFT often gives a metal weak moments that the real one lacks, so this one's may not be real.", "This is the lowest state found from 14 collinear starts. The list's distances and energies, per magnetic atom, are from rougher runs with fewer k-points, on the structure relaxed from parallel spins. With the two compared states relaxed and with the full k-points, this state lies 0.9 meV per magnetic atom below the state without moments. The atoms that count as magnetic here are 4/5 of the V."]}}